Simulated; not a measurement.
{"formula": "YCoAs2", "space_group": "P4/nmm", "property": "Bader charges", "method": {"name": "r²SCAN, with Bader's analysis of the density", "program": "our DFT code", "known_error": "In our tests on over 100 crystals, our DFT code's and VASP's mean charges of an element differed by 0.01 e in the median, and by about 0.3 e at most, in perchlorates, where our DFT code's match a calculation with all the electrons."}, "notes": ["Sites are numbered by element in the order of the structure's list, and are given only where an element's atoms differ by 0.05 e or more.", "A Bader charge is not an oxidation state: in a salt it's usually smaller, and in an alloy it also counts how the atoms share the space.", "Our own script averages the atoms' charges, and gives any maximum of the density on a bond between two like atoms of a non-metal or metalloid to those atoms.", "Electrons between the atoms, as in an electride, count as an atom's unless the density has a maximum there.", "The remaining notes are on the crystal's structure and ground state.", "r²SCAN puts the magnetic metals Cr, Fe and Co too low in energy beside many of their compounds, so one that has been made can seem unstable, most of all where that element is among its competing phases.", "r²SCAN can give a metal moments that are too large, or that the real one lacks, and can choose the wrong order."], "caution": "The crystal's structure or ground state is in some doubt; see the notes after the results.", "values": {"mean_charges_e": {"Y": 1.74, "Co": -0.06, "As": -0.84}, "charges_of_unlike_sites_e": {"As1": -0.74, "As2": -0.95}, "mean_basin_volumes_Å3": {"Y": 14.9, "Co": 12.4, "As": 22.7}}, "structure": {"origin_choice": 2, "cell": {"a": 3.935, "c": 9.383}, "sites": [["Y", "2c", 0.25, 0.25, 0.26], ["Co", "2a", 0.75, 0.25, 0], ["As", "2b", 0.75, 0.25, 0.5], ["As", "2c", 0.25, 0.25, 0.8671]], "relaxed_in": "r²SCAN", "starting_structure": "a calculated one from the Alexandria database"}, "ground_state": {"method": "r²SCAN", "program": "our DFT code", "energy_above_hull_meV_per_atom": 130, "magnetic_order": "antiferromagnetic", "kind_of_order_is_decided_in_this_method": false}, "notes_on_the_results": {"notes": ["The remaining notes are on the crystal's structure and ground state.", "The magnetic order is undecided, since the lowest states are too close to rank with confidence."]}, "run_times": {"this_property": ["Our DFT code, r²SCAN single point with Bader charges (16 atoms, 392 k-points, spin-polarised): 42 s on 16 vCPUs (Intel Xeon)."]}}